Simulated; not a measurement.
{"material": "amorphous Nb₀.₉Si₀.₁O₂.₄₅ on 4H-SiC", "family": "amorphous insulators on GaN and silicon carbide", "design": {"channel": "4H-SiC", "host": "Nb", "guest": "Si", "share": 0.1, "nitrogen": 0}, "what": "one periodic stack of amorphous Nb₀.₉Si₀.₁O₂.₄₅ and 4H-SiC(0001), with two interfaces", "formula": "Nb24C120H24O78Si123", "method": "Quenched from the melt with the learned potential PET-MAD, and partly relaxed in r²SCAN with the channel's inner planes held. The barriers use this stack's line-up, HSE06 edges for the channel, and dielectric-dependent PBE0 edges for the vibrating glass. The channel is two mirrored halves, whose backs are capped with hydrogen and face each other across a gap.", "check_against_measurements": {"summary": "Barriers for holes were compared with 18 photoemission values from three groups, mostly of simple oxides on GaN. A change of insulator within one group's values was 0.63 eV off, against 1.03 eV for predicting no change, but among the metal oxides alone it was hardly better than predicting no change. Barriers for electrons failed the same check (1.6 eV off, no better than no change), and oxynitrides, the interface's own dipole and the other properties are unchecked.", "properties": {"barrier for holes": {"bar": "missed, with an error in a change of 0.63 eV, where 0.5 was allowed and predicting no change gives 1.03", "least_change_taken_as_resolved": "0.65 eV"}}, "failed": {"barrier for electrons": "an error in a change of 1.63 eV, against a bar of 0.50 and 1.60 for predicting no change"}}, "known_limit": "Against 12 measured cases on GaN and SiC, ten of this method's conduction edges were within about 0.8 eV, as often high as low. MgO's was about 3 eV too low, and that of an oxide of Al and Ti 1.5 eV too high. So a change in the barrier for electrons between insulators was no better than predicting none.", "caveats": ["By our own rule, a cell is partly crystallised if its cations' strongest Bragg peak is over half a perfect crystal's. Glassy ones have 0.15 to 0.4 of it, and some lie between.", "The hybrid's gaps of these glasses can miss those of real films by about 2 eV either way. Silica's is 9.9 eV against a measured 8.9 (Afanas'ev and Stesmans, 2000), and MgO's barriers on GaN are 2.3 eV for holes and 0.1 for electrons, against a measured 1.2 and 2.8 (Supardan and colleagues, 2019)."], "quench_ps": 13.8, "partly_crystallised": false, "strongest_bragg_peak_of_the_cations": 0.31, "barriers_ev": {"electrons": -1.062, "holes": 3.145}, "r2scan_gap_at_one_k_point_ev": 0.151, "largest_force_left_ev_angstrom": 0.095, "structure_from_learned_potential": {"lattice_angstrom": [[9.228, 5.328, 0.0], [-9.228, 5.328, 0.0], [0.0, 0.0, 49.203]], "sites_fractional": [["Si", 0.0037, 0.5084, 0.5605], ["Si", 0.1637, 0.8388, 0.5569], ["Si", 0.0021, 0.0069, 0.5577], ["Si", 0.1658, 0.3342, 0.5581], ["Si", 0.3349, 0.6714, 0.5555], ["Si", 0.3346, 0.1728, 0.5577], ["Si", 0.5027, 0.502, 0.557], ["Si", 0.6634, 0.832, 0.5573], ["Si", 0.5004, 0.0039, 0.5571], ["Si", 0.6658, 0.336, 0.5562], ["Si", 0.834, 0.6744, 0.5568], ["Si", 0.8262, 0.1662, 0.5599], ["C", 0.1665, 0.6711, 0.5447], ["C", 0.3331, 0.0041, 0.5449], ["C", 0.1676, 0.1705, 0.5442], ["C", 0.3332, 0.5011, 0.5449], ["C", 0.5012, 0.8376, 0.5436], ["C", 0.4997, 0.3358, 0.5435], ["C", 0.6658, 0.6683, 0.5435], ["C", 0.832, 0.0026, 0.5457], ["C", 0.6667, 0.1696, 0.544], ["C", 0.836, 0.5053, 0.5456], ["C", 0.9992, 0.8392, 0.5435], ["C", 0.9975, 0.3358, 0.547], ["Si", 0.1659, 0.6671, 0.5062], ["Si", 0.3333, 0.0009, 0.5063], ["Si", 0.1668, 0.1672, 0.5061], ["Si", 0.3332, 0.4996, 0.5062], ["Si", 0.5005, 0.8343, 0.5057], ["Si", 0.4997, 0.3335, 0.5057], ["Si", 0.6665, 0.6668, 0.5057], ["Si", 0.8331, 0.0006, 0.5067], ["Si", 0.667, 0.167, 0.506], ["Si", 0.8344, 0.501, 0.5066], ["Si", 0.9997, 0.8346, 0.5058], ["Si", 0.9989, 0.3337, 0.5072], ["C", 0.1667, 0.5, 0.4931], ["C", 0.3333, 0.8333, 0.4931], ["C", 0.1667, 1.0, 0.4931], ["C", 0.3333, 0.3333, 0.4931], ["C", 0.5, 0.6667, 0.4931], ["C", 0.5, 0.1667, 0.4931], ["C", 0.6667, 0.5, 0.4931], ["C", 0.8333, 0.8333, 0.4931], ["C", 0.6667, 1.0, 0.4931], ["C", 0.8333, 0.3333, 0.4931], ["C", 0.0, 0.6667, 0.4931], ["C", 0.0, 0.1667, 0.4931], ["Si", 0.1667, 0.5, 0.4546], ["Si", 0.3333, 0.8333, 0.4546], ["Si", 0.1667, 1.0, 0.4546], ["Si", 0.3333, 0.3333, 0.4546], ["Si", 0.5, 0.6667, 0.4546], ["Si", 0.5, 0.1667, 0.4546], ["Si", 0.6667, 0.5, 0.4546], ["Si", 0.8333, 0.8333, 0.4546], ["Si", 0.6667, 1.0, 0.4546], ["Si", 0.8333, 0.3333, 0.4546], ["Si", 0.0, 0.6667, 0.4546], ["Si", 0.0, 0.1667, 0.4546], ["C", 0.1667, 0.6667, 0.4418], ["C", 0.3333, 0.0, 0.4418], ["C", 0.1667, 0.1667, 0.4418], ["C", 0.3333, 0.5, 0.4418], ["C", 0.5, 0.8333, 0.4418], ["C", 0.5, 0.3333, 0.4418], ["C", 0.6667, 0.6667, 0.4418], ["C", 0.8333, 0.0, 0.4418], ["C", 0.6667, 0.1667, 0.4418], ["C", 0.8333, 0.5, 0.4418], ["C", 0.0, 0.8333, 0.4418], ["C", 0.0, 0.3333, 0.4418], ["Si", 0.1667, 0.6667, 0.4034], ["Si", 0.3333, 0.0, 0.4034], ["Si", 0.1667, 0.1667, 0.4034], ["Si", 0.3333, 0.5, 0.4034], ["Si", 0.5, 0.8333, 0.4034], ["Si", 0.5, 0.3333, 0.4034], ["Si", 0.6667, 0.6667, 0.4034], ["Si", 0.8333, 0.0, 0.4034], ["Si", 0.6667, 0.1667, 0.4034], ["Si", 0.8333, 0.5, 0.4034], ["Si", 0.0, 0.8333, 0.4034], ["Si", 0.0, 0.3333, 0.4034], ["C", 1.0, 0.5, 0.3908], ["C", 0.1667, 0.8333, 0.3908], ["C", 0.0, 0.0, 0.3908], ["C", 0.1667, 0.3333, 0.3908], ["C", 0.3333, 0.6667, 0.3908], ["C", 0.3333, 0.1667, 0.3908], ["C", 0.5, 0.5, 0.3908], ["C", 0.6667, 0.8333, 0.3908], ["C", 0.5, 1.0, 0.3908], ["C", 0.6667, 0.3333, 0.3908], ["C", 0.8333, 0.6667, 0.3908], ["C", 0.8333, 0.1667, 0.3908], ["Si", 1.0, 0.5, 0.3523], ["Si", 0.1667, 0.8333, 0.3523], ["Si", 0.0, 0.0, 0.3523], ["Si", 0.1667, 0.3333, 0.3523], ["Si", 0.3333, 0.6667, 0.3523], ["Si", 0.3333, 0.1667, 0.3523], ["Si", 0.5, 0.5, 0.3523], ["Si", 0.6667, 0.8333, 0.3523], ["Si", 0.5, 1.0, 0.3523], ["Si", 0.6667, 0.3333, 0.3523], ["Si", 0.8333, 0.6667, 0.3523], ["Si", 0.8333, 0.1667, 0.3523], ["C", 0.1667, 0.6667, 0.3395], ["C", 0.3333, 0.0, 0.3395], ["C", 0.1667, 0.1667, 0.3395], ["C", 0.3333, 0.5, 0.3395], ["C", 0.5, 0.8333, 0.3395], ["C", 0.5, 0.3333, 0.3395], ["C", 0.6667, 0.6667, 0.3395], ["C", 0.8333, 0.0, 0.3395], ["C", 0.6667, 0.1667, 0.3395], ["C", 0.8333, 0.5, 0.3395], ["C", 0.0, 0.8333, 0.3395], ["C", 0.0, 0.3333, 0.3395], ["H", 0.1667, 0.6667, 0.3177], ["H", 0.3333, 0.0, 0.3177], ["H", 0.1667, 0.1667, 0.3177], ["H", 0.3333, 0.5, 0.3177], ["H", 0.5, 0.8333, 0.3177], ["H", 0.5, 0.3333, 0.3177], ["H", 0.6667, 0.6667, 0.3177], ["H", 0.8333, 0.0, 0.3177], ["H", 0.6667, 0.1667, 0.3177], ["H", 0.8333, 0.5, 0.3177], ["H", 0.0, 0.8333, 0.3177], ["H", 0.0, 0.3333, 0.3177], ["Si", 0.9986, 0.4986, 0.002], ["Si", 0.1682, 0.8362, 0.9978], ["Si", 0.9979, 0.9978, 0.0], ["Si", 0.1643, 0.3314, 0.0028], ["Si", 0.3307, 0.6611, 0.0007], ["Si", 0.3304, 0.1675, 0.0016], ["Si", 0.4935, 0.4965, 0.9997], ["Si", 0.6654, 0.835, 0.9991], ["Si", 0.5042, 0.0004, 0.9987], ["Si", 0.6586, 0.3311, 0.9991], ["Si", 0.8297, 0.6683, 0.9997], ["Si", 0.8349, 0.1707, 0.0003], ["C", 0.1664, 0.669, 0.012], ["C", 0.3353, 0.0001, 0.0116], ["C", 0.1625, 0.163, 0.0137], ["C", 0.3318, 0.498, 0.0143], ["C", 0.4981, 0.8319, 0.012], ["C", 0.4974, 0.3342, 0.0135], ["C", 0.6615, 0.6659, 0.012], ["C", 0.8319, 0.001, 0.0124], ["C", 0.6663, 0.1683, 0.0123], ["C", 0.8286, 0.499, 0.0118], ["C", 0.0005, 0.8323, 0.0123], ["C", 0.9984, 0.3327, 0.0144], ["Si", 0.1669, 0.6678, 0.0509], ["Si", 0.3338, 0.9995, 0.0506], ["Si", 0.1656, 0.1656, 0.0516], ["Si", 0.3338, 0.5, 0.0518], ["Si", 0.5, 0.8333, 0.0508], ["Si", 0.5, 0.3339, 0.0514], ["Si", 0.6654, 0.6666, 0.0507], ["Si", 0.833, 0.0001, 0.0509], ["Si", 0.6664, 0.167, 0.0509], ["Si", 0.8319, 0.4997, 0.0508], ["Si", 0.0005, 0.8331, 0.0508], ["Si", 0.9994, 0.3328, 0.052], ["C", 0.1667, 0.5, 0.0639], ["C", 0.3333, 0.8333, 0.0639], ["C", 0.1667, 1.0, 0.0639], ["C", 0.3333, 0.3333, 0.0639], ["C", 0.5, 0.6667, 0.0639], ["C", 0.5, 0.1667, 0.0639], ["C", 0.6667, 0.5, 0.0639], ["C", 0.8333, 0.8333, 0.0639], ["C", 0.6667, 1.0, 0.0639], ["C", 0.8333, 0.3333, 0.0639], ["C", 0.0, 0.6667, 0.0639], ["C", 0.0, 0.1667, 0.0639], ["Si", 0.1667, 0.5, 0.1023], ["Si", 0.3333, 0.8333, 0.1023], ["Si", 0.1667, 1.0, 0.1023], ["Si", 0.3333, 0.3333, 0.1023], ["Si", 0.5, 0.6667, 0.1023], ["Si", 0.5, 0.1667, 0.1023], ["Si", 0.6667, 0.5, 0.1023], ["Si", 0.8333, 0.8333, 0.1023], ["Si", 0.6667, 1.0, 0.1023], ["Si", 0.8333, 0.3333, 0.1023], ["Si", 0.0, 0.6667, 0.1023], ["Si", 0.0, 0.1667, 0.1023], ["C", 0.1667, 0.6667, 0.1152], ["C", 0.3333, 0.0, 0.1152], ["C", 0.1667, 0.1667, 0.1152], ["C", 0.3333, 0.5, 0.1152], ["C", 0.5, 0.8333, 0.1152], ["C", 0.5, 0.3333, 0.1152], ["C", 0.6667, 0.6667, 0.1152], ["C", 0.8333, 0.0, 0.1152], ["C", 0.6667, 0.1667, 0.1152], ["C", 0.8333, 0.5, 0.1152], ["C", 0.0, 0.8333, 0.1152], ["C", 0.0, 0.3333, 0.1152], ["Si", 0.1667, 0.6667, 0.1535], ["Si", 0.3333, 0.0, 0.1535], ["Si", 0.1667, 0.1667, 0.1535], ["Si", 0.3333, 0.5, 0.1535], ["Si", 0.5, 0.8333, 0.1535], ["Si", 0.5, 0.3333, 0.1535], ["Si", 0.6667, 0.6667, 0.1535], ["Si", 0.8333, 0.0, 0.1535], ["Si", 0.6667, 0.1667, 0.1535], ["Si", 0.8333, 0.5, 0.1535], ["Si", 0.0, 0.8333, 0.1535], ["Si", 0.0, 0.3333, 0.1535], ["C", 1.0, 0.5, 0.1662], ["C", 0.1667, 0.8333, 0.1662], ["C", 0.0, 0.0, 0.1662], ["C", 0.1667, 0.3333, 0.1662], ["C", 0.3333, 0.6667, 0.1662], ["C", 0.3333, 0.1667, 0.1662], ["C", 0.5, 0.5, 0.1662], ["C", 0.6667, 0.8333, 0.1662], ["C", 0.5, 1.0, 0.1662], ["C", 0.6667, 0.3333, 0.1662], ["C", 0.8333, 0.6667, 0.1662], ["C", 0.8333, 0.1667, 0.1662], ["Si", 1.0, 0.5, 0.2047], ["Si", 0.1667, 0.8333, 0.2047], ["Si", 0.0, 0.0, 0.2047], ["Si", 0.1667, 0.3333, 0.2047], ["Si", 0.3333, 0.6667, 0.2047], ["Si", 0.3333, 0.1667, 0.2047], ["Si", 0.5, 0.5, 0.2047], ["Si", 0.6667, 0.8333, 0.2047], ["Si", 0.5, 1.0, 0.2047], ["Si", 0.6667, 0.3333, 0.2047], ["Si", 0.8333, 0.6667, 0.2047], ["Si", 0.8333, 0.1667, 0.2047], ["C", 0.1667, 0.6667, 0.2175], ["C", 0.3333, 0.0, 0.2175], ["C", 0.1667, 0.1667, 0.2175], ["C", 0.3333, 0.5, 0.2175], ["C", 0.5, 0.8333, 0.2175], ["C", 0.5, 0.3333, 0.2175], ["C", 0.6667, 0.6667, 0.2175], ["C", 0.8333, 0.0, 0.2175], ["C", 0.6667, 0.1667, 0.2175], ["C", 0.8333, 0.5, 0.2175], ["C", 0.0, 0.8333, 0.2175], ["C", 0.0, 0.3333, 0.2175], ["H", 0.1667, 0.6667, 0.2393], ["H", 0.3333, 0.0, 0.2393], ["H", 0.1667, 0.1667, 0.2393], ["H", 0.3333, 0.5, 0.2393], ["H", 0.5, 0.8333, 0.2393], ["H", 0.5, 0.3333, 0.2393], ["H", 0.6667, 0.6667, 0.2393], ["H", 0.8333, 0.0, 0.2393], ["H", 0.6667, 0.1667, 0.2393], ["H", 0.8333, 0.5, 0.2393], ["H", 0.0, 0.8333, 0.2393], ["H", 0.0, 0.3333, 0.2393], ["O", 0.068, 0.7518, 0.747], ["O", 0.4005, 0.7271, 0.7431], ["O", 0.1043, 0.5322, 0.726], ["O", 0.5315, 0.0024, 0.9656], ["Nb", 0.0116, 0.8521, 0.6164], ["O", 0.3489, 0.6123, 0.9168], ["Nb", 0.6418, 0.0874, 0.6217], ["Nb", 0.9277, 0.3583, 0.9388], ["O", 0.6605, 0.0675, 0.8291], ["O", 0.622, 0.9647, 0.7729], ["O", 0.2399, 0.7737, 0.633], ["O", 0.1555, 0.599, 0.7852], ["O", 0.1673, 0.3339, 0.9699], ["O", 0.8958, 0.3372, 0.8394], ["O", 0.8394, 0.1844, 0.9666], ["O", 0.5261, 0.912, 0.6372], ["Nb", 0.5443, 0.9353, 0.8658], ["Nb", 0.2576, 0.5864, 0.883], ["Nb", 0.1642, 0.202, 0.6211], ["Si", 0.9215, 0.2577, 0.6585], ["O", 0.449, 0.0507, 0.8645], ["O", 0.2696, 0.4286, 0.874], ["O", 0.468, 0.4767, 0.9657], ["O", 0.1333, 0.0198, 0.6361], ["Nb", 0.208, 0.2186, 0.8836], ["O", 0.0671, 0.5917, 0.6746], ["Nb", 0.5863, 0.7748, 0.759], ["Nb", 0.844, 0.8405, 0.9416], ["O", 0.2134, 0.9239, 0.8327], ["O", 0.6499, 0.5037, 0.6334], ["Nb", 0.2021, 0.679, 0.7516], ["O", 0.3416, 0.1939, 0.591], ["O", 0.6513, 0.33, 0.5891], ["Nb", 0.1982, 0.7558, 0.8147], ["Nb", 0.5212, 0.3318, 0.6167], ["O", 0.8895, 0.5048, 0.9261], ["O", 0.1656, 0.3206, 0.5913], ["O", 0.396, 0.0921, 0.9256], ["O", 0.5597, 0.1981, 0.6354], ["O", 0.4546, 0.1316, 0.8132], ["O", 0.181, 0.8505, 0.9641], ["O", 0.0499, 0.5158, 0.8843], ["O", 0.5378, 0.6747, 0.7879], ["O", 0.8648, 0.5201, 0.7133], ["Nb", 0.6657, 0.0186, 0.9365], ["O", 0.6283, 0.3199, 0.9659], ["O", 0.5076, 0.0077, 0.5899], ["O", 0.8184, 0.6838, 0.9671], ["O", 0.9936, 0.6547, 0.8211], ["O", 0.522, 0.5025, 0.5902], ["Nb", 0.5151, 0.9963, 0.8008], ["O", 0.3299, 0.3286, 0.9205], ["O", 0.3303, 0.1787, 0.9689], ["O", 0.7978, 0.1506, 0.5929], ["O", 0.9312, 0.0861, 0.8167], ["O", 0.141, 0.8457, 0.5895], ["O", 0.0208, 0.5317, 0.5934], ["O", 0.5479, 0.9453, 0.9064], ["Nb", 0.4656, 0.2715, 0.9398], ["O", 0.648, 0.8094, 0.5901], ["Si", 0.9891, 0.487, 0.6994], ["O", 0.3191, 0.8715, 0.7825], ["O", 0.8287, 0.5626, 0.8699], ["O", 0.4185, 0.8494, 0.8269], ["O", 0.9381, 0.3202, 0.69], ["O", 0.0969, 0.3806, 0.9247], ["O", 0.7045, 0.6853, 0.9175], ["O", 0.9999, 0.4812, 0.9694], ["O", 0.8156, 0.9832, 0.9242], ["O", 0.0275, 0.1771, 0.871], ["O", 0.0515, 0.2289, 0.6479], ["O", 0.4402, 0.7368, 0.8695], ["Nb", 0.9655, 0.5249, 0.8509], ["O", 0.9131, 0.3775, 0.6396], ["O", 0.0186, 0.0214, 0.5911], ["O", 0.8308, 0.8318, 0.6329], ["O", 0.7984, 0.5341, 0.7694], ["O", 0.9777, 0.799, 0.9212], ["O", 0.8372, 0.7003, 0.5897], ["O", 0.7712, 0.1137, 0.652], ["Nb", 0.8575, 0.6417, 0.7415], ["O", 0.3265, 0.6308, 0.968], ["O", 0.966, 0.6873, 0.6363], ["O", 0.1861, 0.6287, 0.8441], ["Nb", 0.0587, 0.5732, 0.6334], ["O", 0.3466, 0.3091, 0.6358], ["O", 0.9876, 0.9815, 0.9669], ["Nb", 0.1924, 0.9076, 0.9257], ["Nb", 0.8721, 0.1391, 0.844], ["O", 0.2213, 0.5343, 0.6364], ["O", 0.5173, 0.6655, 0.639], ["Nb", 0.3018, 0.4734, 0.9447], ["O", 0.2293, 0.7964, 0.9055], ["O", 0.1616, 0.0543, 0.9035], ["O", 0.3447, 0.6776, 0.5883], ["O", 0.7328, 0.7367, 0.7419], ["O", 0.6785, 0.8522, 0.9655], ["O", 0.3068, 0.1882, 0.8547], ["O", 0.738, 0.9806, 0.8679], ["Nb", 0.6662, 0.6826, 0.6175], ["Nb", 0.3736, 0.7172, 0.6251], ["O", 0.7565, 0.2074, 0.9211], ["Si", 0.3557, 0.0783, 0.8413], ["Nb", 0.7803, 0.567, 0.9069], ["O", 0.6102, 0.3962, 0.9119]]}, "structure_after_r2scan": {"lattice_angstrom": [[9.228, 5.328, 0.0], [-9.228, 5.328, 0.0], [0.0, 0.0, 49.203]], "sites_fractional": [["Si", 0.0033, 0.5058, 0.5595], ["Si", 0.1638, 0.8365, 0.5565], ["Si", 0.0026, 0.0052, 0.5573], ["Si", 0.1658, 0.3326, 0.5576], ["Si", 0.3348, 0.6702, 0.5551], ["Si", 0.3348, 0.1717, 0.5573], ["Si", 0.5034, 0.5012, 0.5568], ["Si", 0.6635, 0.8307, 0.557], ["Si", 0.5003, 0.0024, 0.5567], ["Si", 0.6655, 0.3345, 0.5558], ["Si", 0.8342, 0.673, 0.5565], ["Si", 0.8264, 0.1649, 0.5594], ["C", 0.1664, 0.6695, 0.5444], ["C", 0.333, 0.0027, 0.5449], ["C", 0.1677, 0.1691, 0.544], ["C", 0.3335, 0.5003, 0.5449], ["C", 0.5012, 0.8364, 0.5436], ["C", 0.4998, 0.3349, 0.5434], ["C", 0.6663, 0.6675, 0.5435], ["C", 0.8323, 0.0012, 0.5457], ["C", 0.6666, 0.1684, 0.5438], ["C", 0.8357, 0.5038, 0.5455], ["C", 0.9995, 0.8377, 0.5435], ["C", 0.9975, 0.3342, 0.5467], ["Si", 0.166, 0.6669, 0.506], ["Si", 0.3332, 0.0007, 0.5062], ["Si", 0.1669, 0.1669, 0.5059], ["Si", 0.3334, 0.4994, 0.5061], ["Si", 0.5007, 0.8342, 0.5056], ["Si", 0.4996, 0.3334, 0.5056], ["Si", 0.6666, 0.6667, 0.5056], ["Si", 0.8331, 0.0002, 0.5066], ["Si", 0.6669, 0.1667, 0.5059], ["Si", 0.8342, 0.5008, 0.5064], ["Si", 0.9997, 0.8343, 0.5057], ["Si", 0.9989, 0.3333, 0.507], ["C", 0.1667, 0.5, 0.4931], ["C", 0.3333, 0.8333, 0.4931], ["C", 0.1667, 1.0, 0.4931], ["C", 0.3333, 0.3333, 0.4931], ["C", 0.5, 0.6667, 0.4931], ["C", 0.5, 0.1667, 0.4931], ["C", 0.6667, 0.5, 0.4931], ["C", 0.8333, 0.8333, 0.4931], ["C", 0.6667, 1.0, 0.4931], ["C", 0.8333, 0.3333, 0.4931], ["C", 0.0, 0.6667, 0.4931], ["C", 0.0, 0.1667, 0.4931], ["Si", 0.1667, 0.5, 0.4546], ["Si", 0.3333, 0.8333, 0.4546], ["Si", 0.1667, 1.0, 0.4546], ["Si", 0.3333, 0.3333, 0.4546], ["Si", 0.5, 0.6667, 0.4546], ["Si", 0.5, 0.1667, 0.4546], ["Si", 0.6667, 0.5, 0.4546], ["Si", 0.8333, 0.8333, 0.4546], ["Si", 0.6667, 1.0, 0.4546], ["Si", 0.8333, 0.3333, 0.4546], ["Si", 0.0, 0.6667, 0.4546], ["Si", 0.0, 0.1667, 0.4546], ["C", 0.1667, 0.6667, 0.4418], ["C", 0.3333, 0.0, 0.4418], ["C", 0.1667, 0.1667, 0.4418], ["C", 0.3333, 0.5, 0.4418], ["C", 0.5, 0.8333, 0.4418], ["C", 0.5, 0.3333, 0.4418], ["C", 0.6667, 0.6667, 0.4418], ["C", 0.8333, 0.0, 0.4418], ["C", 0.6667, 0.1667, 0.4418], ["C", 0.8333, 0.5, 0.4418], ["C", 0.0, 0.8333, 0.4418], ["C", 0.0, 0.3333, 0.4418], ["Si", 0.1667, 0.6667, 0.4034], ["Si", 0.3333, 0.0, 0.4034], ["Si", 0.1667, 0.1667, 0.4034], ["Si", 0.3333, 0.5, 0.4034], ["Si", 0.5, 0.8333, 0.4034], ["Si", 0.5, 0.3333, 0.4034], ["Si", 0.6667, 0.6667, 0.4034], ["Si", 0.8333, 0.0, 0.4034], ["Si", 0.6667, 0.1667, 0.4034], ["Si", 0.8333, 0.5, 0.4034], ["Si", 0.0, 0.8333, 0.4034], ["Si", 0.0, 0.3333, 0.4034], ["C", 1.0, 0.5, 0.3908], ["C", 0.1667, 0.8333, 0.3908], ["C", 0.0, 0.0, 0.3908], ["C", 0.1667, 0.3333, 0.3908], ["C", 0.3333, 0.6667, 0.3908], ["C", 0.3333, 0.1667, 0.3908], ["C", 0.5, 0.5, 0.3908], ["C", 0.6667, 0.8333, 0.3908], ["C", 0.5, 1.0, 0.3908], ["C", 0.6667, 0.3333, 0.3908], ["C", 0.8333, 0.6667, 0.3908], ["C", 0.8333, 0.1667, 0.3908], ["Si", 1.0, 0.5, 0.3523], ["Si", 0.1667, 0.8333, 0.3523], ["Si", 0.0, 0.0, 0.3523], ["Si", 0.1667, 0.3333, 0.3523], ["Si", 0.3333, 0.6667, 0.3523], ["Si", 0.3333, 0.1667, 0.3523], ["Si", 0.5, 0.5, 0.3523], ["Si", 0.6667, 0.8333, 0.3523], ["Si", 0.5, 1.0, 0.3523], ["Si", 0.6667, 0.3333, 0.3523], ["Si", 0.8333, 0.6667, 0.3523], ["Si", 0.8333, 0.1667, 0.3523], ["C", 0.1667, 0.6667, 0.3395], ["C", 0.3333, 0.0, 0.3395], ["C", 0.1667, 0.1667, 0.3395], ["C", 0.3333, 0.5, 0.3395], ["C", 0.5, 0.8333, 0.3395], ["C", 0.5, 0.3333, 0.3395], ["C", 0.6667, 0.6667, 0.3395], ["C", 0.8333, 0.0, 0.3395], ["C", 0.6667, 0.1667, 0.3395], ["C", 0.8333, 0.5, 0.3395], ["C", 0.0, 0.8333, 0.3395], ["C", 0.0, 0.3333, 0.3395], ["H", 0.1667, 0.6667, 0.3177], ["H", 0.3333, 0.0, 0.3177], ["H", 0.1667, 0.1667, 0.3177], ["H", 0.3333, 0.5, 0.3177], ["H", 0.5, 0.8333, 0.3177], ["H", 0.5, 0.3333, 0.3177], ["H", 0.6667, 0.6667, 0.3177], ["H", 0.8333, 0.0, 0.3177], ["H", 0.6667, 0.1667, 0.3177], ["H", 0.8333, 0.5, 0.3177], ["H", 0.0, 0.8333, 0.3177], ["H", 0.0, 0.3333, 0.3177], ["Si", 0.9986, 0.4967, 0.0016], ["Si", 0.1713, 0.8336, 0.9983], ["Si", 0.9991, 0.9956, 0.0001], ["Si", 0.1644, 0.3294, 0.0021], ["Si", 0.332, 0.659, 0.0003], ["Si", 0.3308, 0.1644, 0.0016], ["Si", 0.4957, 0.4942, 0.0], ["Si", 0.6671, 0.8326, 0.9986], ["Si", 0.5069, 0.9979, 0.9986], ["Si", 0.6605, 0.3296, 0.9993], ["Si", 0.8318, 0.666, 0.9999], ["Si", 0.8365, 0.1684, 0.0003], ["C", 0.1673, 0.6657, 0.0119], ["C", 0.3376, 0.9987, 0.0116], ["C", 0.1635, 0.1619, 0.0133], ["C", 0.3326, 0.4956, 0.0139], ["C", 0.4992, 0.8292, 0.0118], ["C", 0.4983, 0.3313, 0.0133], ["C", 0.6636, 0.6642, 0.0118], ["C", 0.833, 0.9989, 0.0122], ["C", 0.668, 0.1668, 0.0121], ["C", 0.8299, 0.4974, 0.0118], ["C", 0.0024, 0.8305, 0.0123], ["C", 0.9996, 0.3316, 0.014], ["Si", 0.167, 0.667, 0.0509], ["Si", 0.3344, 0.9994, 0.0507], ["Si", 0.1656, 0.1655, 0.0515], ["Si", 0.3336, 0.4994, 0.0517], ["Si", 0.5, 0.8326, 0.0507], ["Si", 0.4999, 0.3333, 0.0514], ["Si", 0.6655, 0.6663, 0.0508], ["Si", 0.8331, 0.9998, 0.0509], ["Si", 0.6667, 0.1667, 0.0509], ["Si", 0.8321, 0.4993, 0.0509], ["Si", 0.0008, 0.8328, 0.0508], ["Si", 0.9996, 0.3326, 0.0518], ["C", 0.1667, 0.5, 0.0639], ["C", 0.3333, 0.8333, 0.0639], ["C", 0.1667, 1.0, 0.0639], ["C", 0.3333, 0.3333, 0.0639], ["C", 0.5, 0.6667, 0.0639], ["C", 0.5, 0.1667, 0.0639], ["C", 0.6667, 0.5, 0.0639], ["C", 0.8333, 0.8333, 0.0639], ["C", 0.6667, 1.0, 0.0639], ["C", 0.8333, 0.3333, 0.0639], ["C", 0.0, 0.6667, 0.0639], ["C", 0.0, 0.1667, 0.0639], ["Si", 0.1667, 0.5, 0.1023], ["Si", 0.3333, 0.8333, 0.1023], ["Si", 0.1667, 1.0, 0.1023], ["Si", 0.3333, 0.3333, 0.1023], ["Si", 0.5, 0.6667, 0.1023], ["Si", 0.5, 0.1667, 0.1023], ["Si", 0.6667, 0.5, 0.1023], ["Si", 0.8333, 0.8333, 0.1023], ["Si", 0.6667, 1.0, 0.1023], ["Si", 0.8333, 0.3333, 0.1023], ["Si", 0.0, 0.6667, 0.1023], ["Si", 0.0, 0.1667, 0.1023], ["C", 0.1667, 0.6667, 0.1152], ["C", 0.3333, 0.0, 0.1152], ["C", 0.1667, 0.1667, 0.1152], ["C", 0.3333, 0.5, 0.1152], ["C", 0.5, 0.8333, 0.1152], ["C", 0.5, 0.3333, 0.1152], ["C", 0.6667, 0.6667, 0.1152], ["C", 0.8333, 0.0, 0.1152], ["C", 0.6667, 0.1667, 0.1152], ["C", 0.8333, 0.5, 0.1152], ["C", 0.0, 0.8333, 0.1152], ["C", 0.0, 0.3333, 0.1152], ["Si", 0.1667, 0.6667, 0.1535], ["Si", 0.3333, 0.0, 0.1535], ["Si", 0.1667, 0.1667, 0.1535], ["Si", 0.3333, 0.5, 0.1535], ["Si", 0.5, 0.8333, 0.1535], ["Si", 0.5, 0.3333, 0.1535], ["Si", 0.6667, 0.6667, 0.1535], ["Si", 0.8333, 0.0, 0.1535], ["Si", 0.6667, 0.1667, 0.1535], ["Si", 0.8333, 0.5, 0.1535], ["Si", 0.0, 0.8333, 0.1535], ["Si", 0.0, 0.3333, 0.1535], ["C", 1.0, 0.5, 0.1662], ["C", 0.1667, 0.8333, 0.1662], ["C", 0.0, 0.0, 0.1662], ["C", 0.1667, 0.3333, 0.1662], ["C", 0.3333, 0.6667, 0.1662], ["C", 0.3333, 0.1667, 0.1662], ["C", 0.5, 0.5, 0.1662], ["C", 0.6667, 0.8333, 0.1662], ["C", 0.5, 1.0, 0.1662], ["C", 0.6667, 0.3333, 0.1662], ["C", 0.8333, 0.6667, 0.1662], ["C", 0.8333, 0.1667, 0.1662], ["Si", 1.0, 0.5, 0.2047], ["Si", 0.1667, 0.8333, 0.2047], ["Si", 0.0, 0.0, 0.2047], ["Si", 0.1667, 0.3333, 0.2047], ["Si", 0.3333, 0.6667, 0.2047], ["Si", 0.3333, 0.1667, 0.2047], ["Si", 0.5, 0.5, 0.2047], ["Si", 0.6667, 0.8333, 0.2047], ["Si", 0.5, 1.0, 0.2047], ["Si", 0.6667, 0.3333, 0.2047], ["Si", 0.8333, 0.6667, 0.2047], ["Si", 0.8333, 0.1667, 0.2047], ["C", 0.1667, 0.6667, 0.2175], ["C", 0.3333, 0.0, 0.2175], ["C", 0.1667, 0.1667, 0.2175], ["C", 0.3333, 0.5, 0.2175], ["C", 0.5, 0.8333, 0.2175], ["C", 0.5, 0.3333, 0.2175], ["C", 0.6667, 0.6667, 0.2175], ["C", 0.8333, 0.0, 0.2175], ["C", 0.6667, 0.1667, 0.2175], ["C", 0.8333, 0.5, 0.2175], ["C", 0.0, 0.8333, 0.2175], ["C", 0.0, 0.3333, 0.2175], ["H", 0.1667, 0.6667, 0.2393], ["H", 0.3333, 0.0, 0.2393], ["H", 0.1667, 0.1667, 0.2393], ["H", 0.3333, 0.5, 0.2393], ["H", 0.5, 0.8333, 0.2393], ["H", 0.5, 0.3333, 0.2393], ["H", 0.6667, 0.6667, 0.2393], ["H", 0.8333, 0.0, 0.2393], ["H", 0.6667, 0.1667, 0.2393], ["H", 0.8333, 0.5, 0.2393], ["H", 0.0, 0.8333, 0.2393], ["H", 0.0, 0.3333, 0.2393], ["O", 0.0953, 0.7467, 0.7444], ["O", 0.4214, 0.7267, 0.7401], ["O", 0.1188, 0.5174, 0.7249], ["O", 0.5405, 0.9994, 0.9656], ["Nb", 0.0139, 0.8468, 0.6161], ["O", 0.3741, 0.6037, 0.9164], ["Nb", 0.6424, 0.0857, 0.6206], ["Nb", 0.9388, 0.3541, 0.9387], ["O", 0.684, 0.0544, 0.8293], ["O", 0.6468, 0.9592, 0.7716], ["O", 0.2424, 0.7683, 0.6335], ["O", 0.1828, 0.5944, 0.7833], ["O", 0.1614, 0.3302, 0.9688], ["O", 0.9275, 0.3199, 0.8383], ["O", 0.8454, 0.1801, 0.9664], ["O", 0.5278, 0.9102, 0.6366], ["Nb", 0.5642, 0.9238, 0.8659], ["Nb", 0.2684, 0.5745, 0.8835], ["Nb", 0.1691, 0.1973, 0.6196], ["Si", 0.9228, 0.2483, 0.6573], ["O", 0.4727, 0.0413, 0.8637], ["O", 0.2817, 0.4186, 0.8736], ["O", 0.4727, 0.4721, 0.9658], ["O", 0.1411, 0.0164, 0.635], ["Nb", 0.2343, 0.2088, 0.8821], ["O", 0.0776, 0.5859, 0.6745], ["Nb", 0.6081, 0.7723, 0.7555], ["Nb", 0.8604, 0.8322, 0.9414], ["O", 0.2406, 0.9115, 0.8318], ["O", 0.6551, 0.5036, 0.633], ["Nb", 0.2215, 0.668, 0.7487], ["O", 0.342, 0.1923, 0.5907], ["O", 0.6513, 0.3277, 0.5888], ["Nb", 0.228, 0.7425, 0.8137], ["Nb", 0.5238, 0.3315, 0.6164], ["O", 0.8879, 0.4906, 0.9232], ["O", 0.1654, 0.3171, 0.5909], ["O", 0.4154, 0.0848, 0.9275], ["O", 0.5606, 0.1964, 0.6349], ["O", 0.4824, 0.1227, 0.8125], ["O", 0.193, 0.8449, 0.9648], ["O", 0.0643, 0.5197, 0.8828], ["O", 0.5557, 0.6666, 0.7837], ["O", 0.8793, 0.5102, 0.7136], ["Nb", 0.6785, 0.0112, 0.9375], ["O", 0.6319, 0.3194, 0.9657], ["O", 0.5073, 0.0061, 0.5897], ["O", 0.8251, 0.6783, 0.9669], ["O", 0.0215, 0.644, 0.8195], ["O", 0.5238, 0.5015, 0.5901], ["Nb", 0.5409, 0.9861, 0.7999], ["O", 0.3338, 0.3178, 0.9211], ["O", 0.3282, 0.1722, 0.9685], ["O", 0.7985, 0.15, 0.5925], ["O", 0.9442, 0.0556, 0.8163], ["O", 0.1417, 0.8395, 0.5893], ["O", 0.0207, 0.5263, 0.5927], ["O", 0.5664, 0.9406, 0.9064], ["Nb", 0.4687, 0.2638, 0.9407], ["O", 0.6479, 0.8069, 0.5901], ["Si", 0.0003, 0.4761, 0.6982], ["O", 0.3489, 0.8663, 0.7827], ["O", 0.8306, 0.5273, 0.8656], ["O", 0.4456, 0.8362, 0.8261], ["O", 0.944, 0.3087, 0.6893], ["O", 0.1132, 0.3959, 0.9229], ["O", 0.7352, 0.6723, 0.914], ["O", 0.9965, 0.4798, 0.9686], ["O", 0.8229, 0.9699, 0.9239], ["O", 0.0521, 0.157, 0.8695], ["O", 0.0519, 0.2209, 0.6462], ["O", 0.4501, 0.7262, 0.8702], ["Nb", 0.9837, 0.5078, 0.8482], ["O", 0.9143, 0.3719, 0.6397], ["O", 0.0208, 0.0177, 0.5909], ["O", 0.8341, 0.8284, 0.6328], ["O", 0.8224, 0.5415, 0.7681], ["O", 0.0114, 0.8237, 0.9229], ["O", 0.8377, 0.6979, 0.5896], ["O", 0.7707, 0.1066, 0.6515], ["Nb", 0.8816, 0.6434, 0.7395], ["O", 0.3292, 0.6285, 0.9674], ["O", 0.9727, 0.683, 0.636], ["O", 0.2069, 0.6067, 0.8424], ["Nb", 0.062, 0.5647, 0.6318], ["O", 0.3499, 0.3102, 0.6352], ["O", 0.9907, 0.9782, 0.9669], ["Nb", 0.2171, 0.9007, 0.9266], ["Nb", 0.8915, 0.1165, 0.8433], ["O", 0.2221, 0.5278, 0.6346], ["O", 0.5187, 0.6626, 0.6389], ["Nb", 0.3106, 0.4715, 0.9451], ["O", 0.2464, 0.7812, 0.907], ["O", 0.2005, 0.0471, 0.9001], ["O", 0.344, 0.6779, 0.5879], ["O", 0.7554, 0.736, 0.7397], ["O", 0.682, 0.846, 0.9649], ["O", 0.3337, 0.1826, 0.8523], ["O", 0.7556, 0.9609, 0.8678], ["Nb", 0.668, 0.681, 0.6172], ["Nb", 0.3774, 0.7166, 0.6245], ["O", 0.7755, 0.2014, 0.9203], ["Si", 0.3808, 0.0686, 0.8401], ["Nb", 0.7681, 0.528, 0.902], ["O", 0.5955, 0.365, 0.9079]]}, "definitions": "The barrier for holes is the channel's valence edge less the insulator's, and that for electrons is the insulator's conduction edge less the channel's. By our own rule, the glass's valence edge passes over one filled level for every 20 anions, which in oxides usually puts it 0.2 to 0.7 eV under the highest, and with nitrogen can put it further. Its conduction edge passes over up to as many empty levels that are spread over fewer than ten atoms.", "run_times": ["r²SCAN and HSE06 on the channel's crystal (8 atoms): 8 s on 16 vCPUs (Intel Xeon).", "melt, quench and vibrations of the glass with PET-MAD, 6 runs (100 atoms): 766 to 1,734 s each on 4 vCPUs (AMD EPYC, Intel Xeon).", "r²SCAN relaxation of the glass in the DFT code, 6 runs (100 atoms): 225 to 1,044 s each on 16 vCPUs (AMD EPYC, Intel Xeon).", "levels of the glass in the DFT code, once with HSE06 and twice with dielectric-dependent PBE0, 6 runs (100 atoms): 267 to 774 s each on 16 vCPUs (AMD EPYC, Intel Xeon).", "melt and quench of the insulator on the channel with PET-MAD, 10 runs (273 atoms): 707 to 6,303 s each on 16 vCPUs (AMD EPYC, Intel Xeon).", "r²SCAN relaxation of the stack in the DFT code, 10 runs (369 atoms): 244 to 943 s each on 16 vCPUs (AMD EPYC, Intel Xeon)."]}